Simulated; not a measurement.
{"formula": "Ca5Sn3O", "space_group": "I4/mcm", "property": "relaxed structure and formation energy", "method": {"name": "r²SCAN", "program": "dft", "known_error": "On alloys and other crystals with few anions or none in our tests, it missed measured formation enthalpies by 0.05 eV per atom and volumes by 1.5% on average. Its competing phases and elements may have used one too. Put on one zero, their energies agreed within 0.13 meV per atom in nine of ten, but about one magnetic run in fifty ended in another state."}, "notes": ["A learned potential took the relaxation's first steps, and DFT finished it. No distortion of lower symmetry was looked for, except any that an order of spins or orbitals brings, so the crystal may be unstable against one.", "The values with spin–orbit coupling rest on a further run, with no atom moved and the spins started along c. All the others leave it out.", "The hull is built from a list of measured and predicted phases of these elements, in the same method. Most of those were relaxed by a learned potential and then loosely by DFT, which in a few left the potential's cell as it was.", "The states at the Fermi level are averaged over about 0.1 eV.", "A label such as Ca1 counts that element's sites, in the structure's order.", "The formation energy is relative to fcc Ca, grey Sn and O₂ molecules.", "Our list of phases has no other structure of this formula, so none was compared."], "caution": "Some of these results are doubtful; see the notes after them.", "structure": {"cell": {"a": 8.209, "c": 15.018}, "sites": [["Ca", "4c", 0, 0, 0], ["Ca", "16l", 0.1506, 0.6506, 0.1607], ["Sn", "4a", 0, 0, 0.25], ["Sn", "8h", 0.3753, 0.8753, 0], ["O", "4b", 0, 0.5, 0.25]], "relaxed_in": "r²SCAN", "before_relaxation": {"source": "a calculated one from the Alexandria database", "space_group": "I4/mcm", "cell": {"a": 8.242, "c": 15.117}, "sites": [["Ca", "4c", 0, 0, 0], ["Ca", "16l", 0.1507, 0.6507, 0.1606], ["Sn", "4a", 0, 0, 0.25], ["Sn", "8h", 0.374, 0.874, 0], ["O", "4b", 0, 0.5, 0.25]]}}, "values": {"formation_energy_eV_per_atom": -1.252, "energy_above_hull_meV_per_atom": 85, "cohesive_energy_eV_per_atom": 3.81, "band_gap_eV": 0.0, "states_at_fermi_level_per_eV_per_atom": 0.44, "unenhanced_sommerfeld_coefficient_mJ_per_K2_per_mol_of_atoms": 1.04, "density_g_per_cm3": 3.76, "volume_Å3_per_atom": 28.12, "magnetic_order": "ferromagnetic", "kind_of_order_is_decided_in_this_method": false, "net_moment_μB_per_formula_unit": 0.42, "formation_energy_with_spin_orbit_eV_per_atom": -1.255, "band_gap_with_spin_orbit_eV": 0.0, "states_at_fermi_level_with_spin_orbit_per_eV_per_atom": 0.44, "dimensions_of_bonding": 3, "is_polar": false, "nearest_neighbours_Å": {"Ca–O": 2.2, "Sn–Sn": 2.89, "Ca–Sn": 3.25}, "neighbours": {"Ca1": "6 Sn (4 at 3.25 and 2 at 3.75 Å) and 8 Ca at 3.95 Å", "Ca2": "1 O at 2.20 Å, 5 Sn (2 at 3.31, 2 at 3.40 and 1 at 3.55 Å) and 6 Ca at 3.50 to 3.95 Å", "Sn1": "10 Ca (8 at 3.40 and 2 at 3.75 Å)", "Sn2": "1 Sn at 2.89 Å and 8 Ca (2 at 3.25, 4 at 3.31 and 2 at 3.55 Å)", "O": "4 Ca at 2.20 Å [OCa₄ tetrahedron, angles 105 to 112°]"}, "lowest_mixture_of_other_formulas": [{"formula": "Ca3SnO", "space_group": "Pm-3m", "share_of_atoms": 0.556, "formation_energy_eV_per_atom": -1.807, "structure_is_from": "the Materials Project"}, {"formula": "CaSn", "space_group": "Cmcm", "share_of_atoms": 0.444, "formation_energy_eV_per_atom": -0.75, "structure_is_from": "the Materials Project"}], "energy_above_that_mixture_meV_per_atom": 85}, "notes_on_the_results": {"notes": ["The magnetic order is undecided, since the lowest states are too close to rank with confidence. DFT often gives a metal weak moments that the real one lacks, so this one's may not be real."]}, "run_times": {"relaxation_and_ground_state": ["The learned potential PET-MAD, first guess at the structure, which DFT may not use (18 atoms): 30 s on 4 vCPUs (Intel Xeon).", "r²SCAN single point, 9 runs (18 atoms): from 14 s to 7.8 min (both of those: 75 k-points, spin-polarised, light settings) on 4 vCPUs, summing to 13 min.", "r²SCAN single point, 3 runs (spin-polarised, light settings): from 23 s to 56 s (both of those: 36 atoms, 36 k-points) on 16 vCPUs, summing to 1.9 min.", "r²SCAN relaxation (18 atoms, 75 k-points, spin-polarised, 5 steps): 68 s on 4 vCPUs (Intel Xeon Platinum 8259CL).", "r²SCAN single point with band energies (18 atoms, 200 k-points, bands at 61 k-points, spin-polarised): 51 s on 16 vCPUs (AMD EPYC).", "r²SCAN single point with density of states (18 atoms, 75 k-points, 600-point k-mesh for the density of states, spin-polarised): 32 s on 16 vCPUs (AMD EPYC).", "r²SCAN+SOC single point with density of states (18 atoms, 75 k-points, 600-point k-mesh for the density of states): 9.7 min on 16 vCPUs (AMD EPYC).", "Together these used 4.4 vCPU-hours."]}}